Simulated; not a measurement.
{"formula": "NaLiTeF6", "space_group": "P4_2nm", "property": "refractive index and optical absorption", "method": {"name": "r²SCAN by independent particles, moved to HSE06's gap, without excitons, local fields, phonons or spin–orbit coupling", "program": "dft", "known_error": "In our tests on 54 crystals with direct gaps over 1.2 eV, it missed the refractive index measured below the gap by 3% on average, while Abbe numbers were about a quarter too high, and absorption near the edge was often only half the measured."}, "notes": ["The onsets rest on HSE06's gap, which is too narrow in such halides, and leave out excitons, which lower a real edge and so take back part of that error. In our tests on five, that gap lay from 1.5 eV under the measured edge of absorption to 0.3 above it.", "The remaining notes are on the crystal's structure and ground state.", "The gap of a halide in r²SCAN is typically 25 to 35% too narrow, by our tests.", "With spin–orbit coupling a gap in r²SCAN is usually too narrow, so it needn't be nearer the real one than the gap without."], "caution": "Some of these results are doubtful; see the notes after them.", "structure": {"cell": {"a": 4.959, "c": 9.853}, "sites": [["Na", "2a", 0, 0, 0], ["Li", "2a", 0, 0, 0.3278], ["Te", "2a", 0, 0, 0.6639], ["F", "4c", 0.1845, 0.1845, 0.4966], ["F", "4c", 0.2039, 0.2039, 0.8167], ["F", "4c", 0.2031, 0.2031, 0.1767]], "relaxed_in": "r²SCAN", "starting_structure": "a calculated one from the Alexandria database"}, "values": {"refractive_index_at_long_wavelengths": 1.62, "electronic_permittivity": 2.62, "refractive_index_at_589_nm": 1.65, "refractive_index_at_589_nm_by_polarisation": {"across c": 1.64, "along c": 1.66}, "birefringence_at_long_wavelengths": 0.027, "birefringence_at_589_nm": 0.022, "abbe_number": 28, "onset_of_direct_absorption_at_1_per_μm_eV": 5.4, "onset_above_band_gap_eV": 0.01, "onset_of_direct_absorption_at_10_per_μm_eV": 5.4, "direct_absorption_at_589_nm_per_μm": 0, "efficiency_of_an_ideal_solar_cell_0.5_μm_thick_by_direct_absorption_percent": 0.0}, "ground_state": {"method": "r²SCAN", "program": "dft", "energy_above_hull_meV_per_atom": 104, "magnetic_order": "none"}, "notes_on_the_results": {"notes": ["Every transition is moved up by 0.92 eV, which makes the least direct gap 5.40 eV, as in HSE06. That is also its band gap, to within 0.02 eV.", "The transition across r²SCAN's least direct gap, at R, is allowed: its Kane energy 2|p|²/m is 1.24 eV, as a mean over polarisations (1.7 across c and 0.24 along c). Several states lie at each end, and the Kane energy is summed over those at one end.", "Up to 12 eV, the mean ε₂, smoothed by 0.1 eV, has 5 peaks, of which the lowest in energy and the most prominent are 4.4 at 5.6 eV, 2.9 at 6.1 eV, 3.6 at 6.8 eV and 3.7 at 9.4 eV.", "Spin–orbit coupling, which is left out, narrows the least direct gap by 0.23 eV, and may move the onsets by as much."]}, "run_times": {"this_property": ["HSE06 single point (18 atoms, 32 k-points): 21 s on 16 vCPUs (Intel Xeon).", "r²SCAN single point with independent-particle optics (18 atoms, 64 k-points, 123 bands, k·p interpolation between the k-points): 39 s on 4 vCPUs (AMD EPYC).", "r²SCAN single point with independent-particle optics (18 atoms, 64 k-points, 1 k-point for the optics, 31 empty bands): 24 s on 4 vCPUs (Intel Xeon).", "Together these used 9.8 vCPU-minutes."]}}